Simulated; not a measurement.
{"formula": "MgTe", "space_group": "P4_2/mnm", "property": "surface energy and band edges", "of": {"face": "(1 1 0)", "termination": "half a plane of Mg2Te2, with Mg at 1.86 Å beneath it as cut"}, "method": {"name": "r²SCAN+rVV10 on a slab, with HSE06 for the band edges that are marked so", "program": "dft", "known_error": "In our tests on ten faces, ionisation energies were on average 0.4 eV off in HSE06 and 0.8 in r²SCAN, and up to 1.1 and 1.7 too low (MgO), and seven faces' affinities 0.3 and 0.4 eV off on average, and up to 0.9 and 1.2; the surface energy is untested."}, "notes": ["The band edges are the crystal's own, and leave out the face's states in the gap.", "The cut leaves half of one plane on each side, and a face that ends in a whole plane can have very different values.", "The cut breaks 7.9 Mg–Te (2.81 Å) bonds per nm², for the two new faces together.", "The slab is bare and stoichiometric. A learned potential (PET-OMat) chose its cut and starting positions, from which r²SCAN+rVV10 relaxed it, with its middle held. A reconstruction may have been missed.", "The remaining notes are on the crystal's structure and ground state.", "The gap in r²SCAN+rVV10 is typically 20 to 30% too narrow, by our tests.", "With spin–orbit coupling a gap in r²SCAN+rVV10 is usually too narrow, so it needn't be nearer the real one than the gap without."], "caution": "Some of these results are doubtful; see the notes after them.", "structure": {"cell": {"a": 7.739, "c": 4.643}, "sites": [["Mg", "4f", 0.1694, 0.1694, 0], ["Te", "4g", 0.1925, 0.8075, 0]], "relaxed_in": "r²SCAN+rVV10", "starting_structure": "a calculated one from the Alexandria database", "slab": {"atoms": 32, "thickness_A": 21.9, "surface_cell": {"a": 4.64, "b": 10.94, "gamma": 90.0}}}, "values": {"surface_energy_J_per_m2": 0.45, "ionisation_energy_eV": 6.42, "electron_affinity_eV": 3.36, "ionisation_energy_hse06_eV": 6.67, "electron_affinity_hse06_eV": 3.36, "gap_at_face_eV": 2.68, "filled_surface_states_above_valence_top_eV": 0.38, "tensile_surface_stress_averaged_over_directions_N_per_m": 0.3, "outer_atoms_move_out_from_slab_middle_A": {"Te": -0.34, "Mg": -0.85}}, "ground_state": {"method": "r²SCAN+rVV10", "program": "dft", "energy_above_hull_meV_per_atom": 38, "magnetic_order": "none"}, "notes_on_the_results": {"notes": ["Relaxing moves Mg atoms by up to 1.7 Å, so the values are of a face that has rearranged, and may no longer end as it was cut.", "The values leave out spin–orbit coupling, which takes the crystal's gap from 3.06 to 2.87 eV, and can move both band edges.", "The remaining notes are on the crystal's structure and ground state.", "The crystal lies 38 meV per atom above another structure of this formula, a measured one (COD 1538744) in space group P6_3mc."]}, "run_times": {"this_property": ["The learned potential PET-OMat, first guess at the structure, which DFT may not use (8 atoms): 9 s on 4 vCPUs (Intel Xeon).", "The learned potential PET-OMat, screening and relaxations of candidate slabs, 3 runs (at most 128 atoms): from 40 s (1 face) to 6.4 min (13 faces) on 16 vCPUs (AMD EPYC), summing to 8.6 min.", "r²SCAN+rVV10 relaxation in a fixed cell, 6 runs (cell with vacuum): from 12 s (24 atoms, 9 k-points, 4 steps) to 73 s (32 atoms, 8 k-points, 9 steps) on 16 vCPUs (Intel Xeon), summing to 3.1 min.", "r²SCAN+rVV10 single point, 8 runs: from 7 s (8 atoms, 54 k-points) to 42 s (24 atoms, 6 k-points, cell with vacuum) on 4 vCPUs (Intel Xeon), summing to 2.7 min.", "r²SCAN+rVV10 single point, 4 runs (cell with vacuum): from 7 s (24 atoms, 15 k-points) to 27 s (32 atoms, 10 k-points) on 16 vCPUs (Intel Xeon), summing to 77 s.", "r²SCAN+rVV10 single point with band energies, 3 runs (cell with vacuum): from 30 s (24 atoms, 15 k-points, bands at 22 k-points) to 55 s (32 atoms, 10 k-points, bands at 18 k-points) on 16 vCPUs (Intel Xeon), summing to 2.0 min.", "r²SCAN+rVV10 single point with band energies, 2 runs (8 atoms, bands at 1 k-point): 6 s (16 k-points) and 6 s (45 k-points) on 4 vCPUs (Intel Xeon).", "HSE06 single point with band energies (8 atoms, 16 k-points, bands at 2 k-points): 11 s on 16 vCPUs (AMD EPYC).", "HSE06 single point, 3 runs (cell with vacuum): from 14 s (16 atoms, 6 k-points) to 59 s (24 atoms, 4 k-points) on 16 vCPUs, summing to 2.1 min.", "Together these used 4.8 vCPU-hours.", "These runs were for 3 cuts of its faces together."]}}